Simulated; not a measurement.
{"molecule": "CoOF", "what": "The cross section and rate for the ionisation of fluorooxocobalt by electrons, with its polarisability, in the gas", "formula": "CoFO", "about": "Each species is calculated as one molecule in vacuum, in its lowest form found. Molecules are chosen to fill series, and some have never been made.", "series": ["The ions of MOF, in the gas", "The ions of Co(O)X, in the gas", "The ions of CoOFₙ, in the gas"], "method": {"structure": "The lowest form found of the neutral, a quintet, from starts that the learned potential OrbMol-v2 proposed. It was relaxed in ωB97X-D3(BJ), in PySCF.", "cross_section": "The binary-encounter-Bethe (BEB) model of Kim and Rudd (Phys. Rev. A 50, 3954), a formula with no fitted constant, on the binding and kinetic energies of Hartree–Fock orbitals from PySCF 2.15.1. Those are in def2-TZVP. The level with the largest share (65%) of the orbital that ωB97X-D3(BJ)'s ion lacks is moved to ωB97M-V's vertical ionisation energy, as is any that lies above that, and the others keep Hartree–Fock's energies, which are often too deep. The rates depend strongly on those levels, so they're rougher than the peak. It's the total over all the ions that a collision gives, but leaves out excitation followed by autoionisation. Orbitals of like energies are listed together. Atoms beyond Ne have that basis uncontracted, and SBKJC core potentials, after Huo and Kim (Chem. Phys. Lett. 319, 576). Ionisation from those cores is left out.", "on_G₀W₀'s_levels": "The same sum, on ωB97X-D3(BJ)'s orbitals in that basis, with their binding energies from PySCF's G₀W₀ (density-fitted, by analytic continuation), and with no level moved. Each estimates a band of the photoelectron spectrum, without spin–orbit coupling, though beyond about 20 eV a real band often breaks up into satellites. Levels that DFT puts deeper than 40 eV only keep DFT's energies, and are marked so. A level's make-up is Löwdin's, in the free atoms' orbitals. Each spin has levels of its own, which only roughly stand for the ion's multiplets.", "dipole_and_polarisability": "ωB97M-V without its VV10 term, in PySCF, with all electrons in x2c-TZVPPall and diffuse functions. The polarisability is the electronic part alone, from the dipole in small static fields."}, "checks_against_measurements": ["On 1 measured peak cross section of a transition metal's compound, BEB on Hartree–Fock's levels is off by 0.30 Å² (2.0%), but that is too few to judge. BEB on G₀W₀'s levels is off by 9.7%.", "The rates, and the cross sections away from the peak, aren't checked.", "On 23 measured first photoelectron bands of transition metals' compounds (mostly closed shells), G₀W₀ is off by a mean of 0.25 eV (2.6%) and at most 0.7 eV, which passes the limit of 5% that was set beforehand. Their deeper levels aren't checked.", "On 16 measured polarisabilities (of hydrides, halides, three metallocenes and OsO4), ωB97M-V is off by a mean of 0.31 Å³ (3.6%), which passes the limit of 6% that was set beforehand, as do its trends. It had no case like this one, so this counts as unchecked."], "doubts": ["Some of these results are doubtful; see the notes after them."], "vertical_ionisation_energy_eV": {"ωB97M-V": 11.7, "PBE0-D3(BJ)": 11.61, "r²SCAN-D4": 11.52, "B2GP-PLYP-D3(BJ)": 12.31, "CCSD(T)": 11.89}, "Hartree–Fock_orbitals_[binding_eV,kinetic_eV,electrons]": [[13.3, 57.9, 1], [14.1, 91.3, 2], [14.3, 79.6, 1], [14.3, 147.1, 1], [14.9, 114.3, 1], [15.6, 82.0, 3], [16.0, 161.1, 1], [16.5, 85.4, 1, "moved to the ionisation energy"], [16.9, 133.4, 1], [17.4, 122.3, 1], [19.3, 220.0, 1], [20.6, 223.5, 1], [20.8, 174.5, 2], [21.8, 207.6, 1], [31.8, 80.0, 1], [36.3, 84.9, 1], [40.4, 105.2, 2], [78.5, 113.6, 3], [88.4, 116.2, 3], [122.5, 60.0, 1], [130.9, 61.0, 1], [559.8, 794.5, 2], [713.2, 1013.4, 2]], "BEB_cross_section_Å²": {"12 eV": 0.00661, "15 eV": 0.16, "20 eV": 0.961, "30 eV": 2.44, "50 eV": 4.04, "70 eV": 4.74, "100 eV": 5.09, "200 eV": 4.82, "500 eV": 3.33, "1000 eV": 2.18}, "its_peak": {"eV": 119, "Å²": 5.14}, "BEB_rate_coefficient_for_Maxwellian_electrons_m³_per_s": {"kT = 2 eV": {"value": 2.8e-17, "with_the_methods'_highest_and_lowest_ionisation_energies": [2.4e-17, 2.9e-17]}, "kT = 3 eV": {"value": 3.6e-16, "with_the_methods'_highest_and_lowest_ionisation_energies": [3.4e-16, 3.7e-16]}, "kT = 5 eV": {"value": 3.4e-15, "with_the_methods'_highest_and_lowest_ionisation_energies": [3.3e-15, 3.4e-15]}, "kT = 10 eV": {"value": 2.4e-14, "with_the_methods'_highest_and_lowest_ionisation_energies": [2.3e-14, 2.4e-14]}}, "on_G₀W₀'s_levels": {"G₀W₀_levels_[binding_eV,kinetic_eV,electrons,make-up]": [[12.2, 97.2, 3, "51% O 2p, 26% Co 3d"], [12.2, 123.6, 2, "60% O 2p, 20% Co 3d"], [12.5, 215.6, 1, "100% Co 3d"], [12.9, 84.7, 1, "64% O 2p, 25% F 2p"], [14.1, 77.8, 2, "73% F 2p, 25% O 2p"], [14.2, 93.8, 3, "72% F 2p"], [14.7, 221.9, 1, "100% Co 3d"], [15.5, 91.8, 1, "66% F 2p"], [15.8, 225.6, 1, "100% Co 3d"], [16.4, 179.9, 2, "79% Co 3d"], [17.0, 155.9, 1, "55% Co 3d, 21% F 2p"], [27.9, 82.8, 1, "88% O 2s"], [30.1, 86.1, 1, "89% O 2s"], [35.2, 106.6, 2, "94% F 2s"], [70.1, 113.8, 3, "100% Co 3p", "DFT's"], [74.6, 115.7, 3, "100% Co 3p", "DFT's"], [108.4, 59.9, 1, "99% Co 3s", "DFT's"], [112.5, 60.7, 1, "99% Co 3s", "DFT's"], [523.8, 793.9, 2, "100% O 1s", "DFT's"], [672.4, 1012.9, 2, "100% F 1s", "DFT's"]], "BEB_cross_section_Å²": {"15 eV": 0.388, "20 eV": 1.52, "30 eV": 3.25, "50 eV": 5.08, "70 eV": 5.82, "100 eV": 6.2, "200 eV": 5.79, "500 eV": 3.97, "1000 eV": 2.58}, "its_peak": {"eV": 115, "Å²": 6.23}, "BEB_rate_coefficient_for_Maxwellian_electrons_m³_per_s": {"kT = 2 eV": 5.3e-17, "kT = 3 eV": 6.1e-16, "kT = 5 eV": 5.1e-15, "kT = 10 eV": 3.2e-14}, "agreement": "Its first level, at 12.17 eV, is 4% above ωB97M-V's vertical ionisation energy. Its peak is 21% above that on Hartree–Fock's levels, and its rate at kT = 3 eV is 71% above theirs."}, "in_ωB97M-V": {"dipole_moment_D": 0.06, "mean_polarisability_Å³": 4.48}, "atoms_in_ωB97X-D3(BJ)_Å": "Co 0.000 0.000 0.000; O -0.746 0.904 1.111; F 0.816 -0.988 -1.214", "notes_on_the_results": {"doubts": ["The double hybrid lies 0.61 eV outside the other functionals' range for the vertical ionisation energy. Either side may be wrong, as where one determinant describes a species badly.", "In ωB97M-V, CoOF⁺ at the neutral's structure is a mixture of spins (⟨S²⟩ is 4.46, against 3.75 for a pure quartet), and no energy is corrected for that."]}, "run_times": ["ωB97X-D3(BJ) relaxations of a neutral species, with its vibrations, and its single points in four functionals and with spin–orbit coupling, and its ions at that structure, its Hartree–Fock orbitals and its dipole in small fields, in PySCF (3 atoms): 363 s on 4 vCPUs (AMD EPYC).", "ωB97X-D3(BJ) single points of a neutral and its cation, with the neutral's Hartree–Fock orbitals and G0W0 levels, in PySCF (3 atoms): 40 s on 4 vCPUs (AMD EPYC)."]}